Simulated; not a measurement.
{"step": "Si2Cl6* → SiCl2SiCl3* + Cl*", "covered_by": "I*, 8 in the cell, or 5.2 a nm²", "face": "TaSi₂(10-12)", "about": "Part of a network of reactions for the thermal atomic layer deposition of TaSi2 on itself. The slab was cut from the crystal at rev-vdW-DF2's lattice (a = 4.800, c = 6.586 Å), and is 7.6 Å thick, with its lowest 52% of atoms held and Si outermost. In rev-vdW-DF2 it had the lowest surface energy of 24 endings of 6 low-index faces that aren't polar, each in its smallest cell, at chemical potentials midway between those of the film's equilibria with its two neighbouring solids. In rev-vdW-DF2's tests of this slab with Cl, CO and an adatom, a finer k-mesh than the energies' moved an energy of adsorption by up to 0.009 eV (0.6%), a wider cell (where the site was the same) by 0.01 eV (0.7%), and more held layers by 0.06 eV (3.8%), where the percentages are of those energies' mean size.", "method": "Plane-wave PAW DFT in our DFT code. rev-vdW-DF2 made the structures and vibrations, from starts that learned potentials proposed, and r²SCAN+rVV10, optB88-vdW and RPBE are single points on those structures. optB88-vdW is close kin to rev-vdW-DF2, so their agreement shows little. RPBE has no dispersion, so it binds large fragments too weakly, to the slab and to each other. A star marks what is adsorbed. Energies are electronic, with no zero-point energy unless they say so. PET-MAD ran with D3 dispersion. The slab is Ta27Si60, with its lowest 45 atoms held, in a cell of 1.53 nm² by 27.5 Å, with a dipole correction. Its k-mesh is 2×2 shifted for structures and 3×3 shifted for energies, which are extrapolated from a Gaussian smearing of 0.2 eV. Each energy had a search for lower electronic states. rev-vdW-DF2's also tested for a magnet, and the other methods have spin only where it found one. In a bond or a structure the slab's atoms are marked (s) and the layer's (l), and z is from the slab's highest atom under the layer alone. Atoms count as bonded within 1.22 times the sum of their covalent radii plus 0.1 Å, and hollows of different stacking aren't told apart. Wavenumbers are with the slab held still, so by the reduced mass the stretch of a bond to one of its atoms is too low, by up to about half where that atom is much the lighter. The layer is held still too, so the stretch of a heavy atom's bond to one of its light atoms can be several times too low. The layer's copies are spectators, and whatever the equation names is added to them. Every structure has that same count, which stay whole on the slab but are arranged anew, and its energy is taken against the layer alone, as its own search arranged it, which needn't be the lowest way. What is added can squeeze the spectators into the rest of a small cell, which can cost more than on a wide face at this coverage. Only a metal atom that is added, bare or in a complex, may bond to spectators, and not if one of its ligands is their like. Any other bond to one counts as another species, and so as another step. Whether such a layer would form, or last at a process's temperature, isn't tested here. Each reactant and product is at its lowest found, in a cell of its own with the whole layer. But Si2Cl6* was sought by landing the free molecule, so a lower form may lie behind a barrier. A path may pass through such a form, and the values still count from the given one.", "the_layer_alone_in_rev-vdW-DF2": {"copies_by_their_bonds": {"I to 1 Si and 1 Ta": 6, "I to 1 Si": 2}}, "search": "The learned potential PET-MAD began 18 scans and 40 guesses with the bonds half made, tried tops in 80 further arrangements of the spectators, and refined the lowest. DFT tried 1 of its lowest paths, and a lower one may exist. Moves between sites, of the spectators too, are taken to be faster than the step.", "known_errors": ["Against 15 barriers of small molecules on Ru, Rh, Ir and NiAl, derived from measurements (three are those of functionals that match molecular beams, one of them RPBE), the mean absolute error was 0.41 eV (46% of the mean size) in rev-vdW-DF2, 0.50 (55%) in r²SCAN+rVV10, 0.35 (39%) in optB88-vdW and 0.16 (18%) in RPBE. On average rev-vdW-DF2 put the 7 from the gas 0.56 eV (77%) too low, the 5 splittings on the surface 0.29 eV (31%) too low and the 3 recombinations 0.28 eV (22%) too high. In rev-vdW-DF2, 29 differences between them of over 0.2 eV (0.87 on average) were 58% off, and 86% had the right sign. So rev-vdW-DF2 missed our pass mark (0.2 eV and 25%, with differences under 50% off and 85% right in sign). RPBE met it. Trends between faces are barely tested. No measured case had a halogen, a precursor or a large ligand, or was on Mo or a silicide.", "That check is of clean faces. Among spectators only two values were checked, water's binding among O on Ru and CO's barrier to burning among O on Rh (with 0.44 of a layer, against the measured 0.5), and the mean absolute error was 0.18 eV (20% of the mean size) in rev-vdW-DF2, 0.33 (37%) in r²SCAN+rVV10, 0.18 (21%) in optB88-vdW and 0.27 (30%) in RPBE. These are too few for a pass.", "A lower arrangement may exist. A fragment that is no step's reactant has seldom had such a start.", "Of 161 random states and tops on covered faces, a search twice as long from another seed found one lower by over 0.1 eV for 29 (18%), by 1.12 eV at most, and only a higher one for 25. It found one for 1 of the 2 that had none.", "In 14 random cases with no spin in the narrower cells, VASP's r²SCAN+rVV10 gave the saddles' heights over their two ends within 0.008 eV of this program's on average (1.0% of their mean size), and 0.04 eV at worst."], "outcome": "The top is a saddle that was converged on DFT's forces, with a negative curvature along its mode. DFT relaxations from its two sides gave the structures before and after it. Those could stop at 0.05 eV/Å, so either may be a shelf and no true minimum.", "top_above_the_reactants_eV": {"covered": {"rev-vdW-DF2": 1.4, "r²SCAN+rVV10": 1.68, "optB88-vdW": 1.41, "RPBE": 2.43, "range": "1.03 eV, 60% of their mean size (0.28 eV without RPBE)"}, "clean": {"rev-vdW-DF2": 0.31, "r²SCAN+rVV10": 0.42, "optB88-vdW": 0.36, "RPBE": 0.74}}, "top_above_the_free_molecule_eV": {"covered": {"rev-vdW-DF2": 0.82, "r²SCAN+rVV10": 1.08, "optB88-vdW": 0.64, "RPBE": 2.77, "range": "2.13 eV, 160% of their mean size (0.44 eV without RPBE)", "signs": "agree"}, "clean": {"rev-vdW-DF2": -0.21, "r²SCAN+rVV10": -0.12, "optB88-vdW": -0.31, "RPBE": 1.15}}, "rise_of_the_top_from_the_clean_face_eV": {"rev-vdW-DF2": 1.03, "r²SCAN+rVV10": 1.21, "optB88-vdW": 0.95, "RPBE": 1.62, "range": "0.67 eV, 56% of their mean size (0.26 eV without RPBE)", "signs": "agree"}, "rates": {"about": "By transition-state theory, at kT/h over the highest in free energy of the top and the two sides, with no tunnelling, diffusion or count of equivalent paths. Where two fragments meet, a constant is per site, and is to be multiplied by both coverages. The adsorbate's atoms vibrate harmonically on a rigid slab, with imaginary modes and those under 50 cm⁻¹ raised to that, which understates the entropy of what is loosely bound. They leave out the layer's own vibrations and the entropy of its arrangements. The products apart have no energy here, so no rise to them is counted.", "°C": [200, 300, 400], "forward": {"rev-vdW-DF2_zero_point_change_to_the_top_eV": -0.03, "rev-vdW-DF2_prefactor_over_the_top_at_300_°C_per_s": "2.7e+11", "log10_rate_constant_per_s": {"rev-vdW-DF2": [-3.1, -0.6, 1.2], "r²SCAN+rVV10": [-6.2, -3.1, -0.9], "optB88-vdW": [-3.3, -0.7, 1.1], "RPBE": [-14.1, -9.7, -6.5], "range": [11.0, 9.1, 7.7], "range_without_RPBE": [3.1, 2.5, 2.1]}}, "from_the_gas": {"about": "Of an ideal gas that is trapped at every collision, and then either leaves or takes this step, on 15 sites a nm². It assumes a free way to where the path begins, which may be a ready hole in the layer, so the real chance may be orders of magnitude lower.", "collisions_per_site_and_s_at_10_Pa": [4900.0, 4500.0, 4100.0], "log10_chance_per_collision_if_the_way_in_is_free": {"rev-vdW-DF2": [-14.6, -12.9, -11.7], "r²SCAN+rVV10": [-17.4, -15.2, -13.6], "optB88-vdW": [-12.7, -11.3, -10.3], "RPBE": [-35.4, -30.1, -26.3], "range": [22.7, 18.8, 16.0], "range_without_RPBE": [4.7, 3.9, 3.3]}}}, "in_rev-vdW-DF2": {"apart": {"Si2Cl6*": "no bond to the slab"}, "along_the_path": {"before": {"eV_against_the_top_on_the_structures_mesh": -0.41, "parting_Si5–Cl6_Å": 2.12, "bonded": "Si to 1 Si"}, "top": {"eV_against_the_top_on_the_structures_mesh": 0.0, "parting_Si5–Cl6_Å": 2.33, "bonded": "Si to 1 Si"}, "after": {"eV_against_the_top_on_the_structures_mesh": -0.79, "parting_Si5–Cl6_Å": 3.33, "bonded": "Si to 1 Si; Cl to 1 Si"}}, "at_the_top": {"bonds_to_the_slab_Å": {"Si5–Si(s)": [2.49]}, "own_bonds_Å": {"Cl1–Si2": 2.06, "Si2–Cl3": 2.06, "Si2–Cl4": 2.08, "Si2–Si5": 2.39, "Si5–Cl6": 2.33, "Si5–Cl7": 2.21, "Si5–Cl8": 2.11}, "bader_charge_e": -0.75, "bader_charges_e": {"Cl1": -0.72, "Si2": 2.0, "Cl3": -0.72, "Cl4": -0.74, "Si5": 1.56, "Cl6": -0.67, "Cl7": -0.72, "Cl8": -0.74}, "work_function_eV": {"the_layer_alone": 4.65, "with_it": 5.61}, "wavenumbers_cm-1": "19 25 28 64 67 74 79 101 119 128 135 147 158 169 191 192 207 246 337 359 465 517 538 543", "to_the_nearest_spectators_Å": ["Cl6–I(l) 3.22", "Cl6–I(l) 3.24", "Cl7–I(l) 3.42"], "structure_Å": "Cl1 0.00 0.00 5.51; Si2 0.18 1.89 4.70; Cl3 -0.66 3.17 6.08; Cl4 2.22 2.33 4.65; Si5 -0.87 2.06 2.56; Cl6 0.30 0.10 2.10; Cl7 -1.09 4.24 2.83; Cl8 -2.69 1.16 3.10; Si(s) -1.22 2.49 0.12; I(l) -0.35 -2.99 1.47; I(l) 3.21 1.31 1.35; I(l) -4.32 3.91 1.75"}}, "notes": ["The two faces' tops are bound in unlike ways, so their difference includes a change of path.", "In RPBE the reactant lies above the free molecule at this structure, so barriers and rates from that state mean little there."], "doubts": ["Some of these results are doubtful; see the notes after them."], "notes_on_the_results": {"doubts": ["On a rigid slab the saddle has no imaginary mode, so its lowest one is left out of the rates."]}, "run_times": ["a search for a fragment's layers with the learned potential PET-MAD (103 atoms): 1,424 s on 16 vCPUs (AMD EPYC).", "anneals by molecular dynamics, and relaxations with a learned potential, and not DFT (95 atoms): 89 s on one shared H100.", "relaxations with a learned potential, and not DFT (95 atoms): 1 s on one shared H100.", "rev-vdW-DF2 relaxation of a slab in our DFT code, 5 runs (95 atoms): 103 to 337 s each on 16 vCPUs (AMD EPYC, Intel Xeon).", "rev-vdW-DF2 single point on a slab in our DFT code, with a search for lower electronic states, 4 runs (95 to 103 atoms): 38 to 634 s each on 16 vCPUs (AMD EPYC, Intel Xeon).", "a search for a fragment's poses with the learned potential PET-MAD (95 atoms): 950 s on 16 vCPUs (AMD EPYC).", "a search for a step's saddles with the learned potential PET-MAD, 2 runs (95 to 103 atoms): 1,772 to 2,969 s each on 16 vCPUs (AMD EPYC).", "a search for a fragment's poses among spectators with the learned potential PET-MAD (103 atoms): 416 s on 16 vCPUs (Intel Xeon).", "rev-vdW-DF2 search for a saddle and its ends in our DFT code, with the learned potential PET-MAD choosing the steps (103 atoms): 1,105 s on 16 vCPUs (AMD EPYC).", "r²SCAN+rVV10 single point on a slab in our DFT code, with a search for lower electronic states, 2 runs (95 to 103 atoms): 271 to 494 s each on 16 vCPUs (AMD EPYC, Intel Xeon).", "optB88-vdW single point on a slab in our DFT code, with a search for lower electronic states, 2 runs (95 to 103 atoms): 219 to 270 s each on 16 vCPUs (Intel Xeon).", "RPBE single point on a slab in our DFT code, with a search for lower electronic states, 2 runs (95 to 103 atoms): 60 to 72 s each on 16 vCPUs (AMD EPYC).", "rev-vdW-DF2 force constants of an adsorbate by finite differences in our DFT code, 2 runs (103 atoms): 510 to 2,235 s each on 16 vCPUs (AMD EPYC, Intel Xeon)."]}